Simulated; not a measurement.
{"formula": "Lu2WO6", "space_group": "P2/c", "property": "surface energy and band edges", "of": {"face": "(1 0 -1)", "termination": "2 O, with W at 0.63 Å beneath it as cut"}, "method": {"name": "r²SCAN on a slab, with HSE06 for the band edges that are marked so", "program": "dft", "known_error": "In our tests on ten faces, ionisation energies were on average 0.4 eV off in HSE06 and 0.8 in r²SCAN, and up to 1.1 and 1.7 too low (MgO), and seven faces' affinities 0.3 and 0.4 eV off on average, and up to 0.9 and 1.2; the surface energy is untested."}, "notes": ["The band edges are the crystal's own, and leave out the face's states in the gap.", "The cut breaks 12.9 Lu–O (2.20 to 2.49 Å) and 6.4 W–O (1.84 to 1.95 Å) bonds per nm², for the two new faces together.", "The slab is bare and stoichiometric. A learned potential (PET-OMat) chose its cut and starting positions, from which r²SCAN relaxed it, with its middle held. A reconstruction may have been missed.", "The remaining notes are on the crystal's structure and ground state.", "In a wide-gap oxide of Ti, V, Nb, Ta, Mo or W, the gap in r²SCAN is typically 0 to 15% below the measured edge of absorption, by our tests.", "With spin–orbit coupling a gap in r²SCAN is usually too narrow, so it needn't be nearer the real one than the gap without."], "caution": "Some of these results are doubtful; see the notes after them.", "structure": {"cell": {"a": 7.536, "b": 5.258, "c": 11.195, "beta": 104.74}, "sites": [["Lu", "2e", 0, 0.1833, 0.25], ["Lu", "2f", 0.5, 0.2395, 0.25], ["Lu", "4g", 0.2963, 0.3167, 0.9213], ["W", "4g", 0.2213, 0.2438, 0.6132], ["O", "4g", 0.012, 0.142, 0.8863], ["O", "4g", 0.1326, 0.3466, 0.4499], ["O", "4g", 0.2105, 0.4827, 0.2291], ["O", "4g", 0.2894, 0.036, 0.7744], ["O", "4g", 0.3476, 0.0332, 0.0696], ["O", "4g", 0.4396, 0.4588, 0.604]], "relaxed_in": "r²SCAN", "starting_structure": "a measured one from the Crystallography Open Database", "slab": {"atoms": 108, "thickness_A": 20.7, "surface_cell": {"a": 5.26, "b": 11.8, "gamma": 90.0}}}, "values": {"surface_energy_J_per_m2": 1.39, "ionisation_energy_eV": 7.87, "electron_affinity_eV": 4.33, "ionisation_energy_hse06_eV": 8.77, "electron_affinity_hse06_eV": 4.03, "gap_at_face_eV": 2.56, "filled_surface_states_above_valence_top_eV": 0.97, "tensile_surface_stress_averaged_over_directions_N_per_m": -0.9, "outer_atoms_move_out_from_slab_middle_A": {"O": {"least": -0.06, "greatest": 0.72}}}, "ground_state": {"method": "r²SCAN", "program": "dft", "energy_above_hull_meV_per_atom": 0, "magnetic_order": "none"}, "notes_on_the_results": {"notes": ["Relaxing forms new W–O bonds of 1.89 Å in place of severed ones.", "It moves O atoms by up to 1.9 Å, so the values are of a face that has rearranged, and may no longer end as it was cut.", "The values leave out spin–orbit coupling, which takes the crystal's gap from 3.54 to 3.38 eV, and can move both band edges.", "The remaining notes are on the crystal's structure and ground state.", "Learned potentials relaxed some other structures of this formula and put them higher, and DFT didn't calculate them, so one may still be lower.", "The ground state's band edges weren't searched for again with spin–orbit coupling, so its gap with that may be too wide."]}, "run_times": {"this_property": ["The learned potential PET-OMat, first guess at the structure, which DFT may not use (36 atoms): 8 s on 4 vCPUs (AMD EPYC).", "The learned potential PET-OMat, screening and relaxations of candidate slabs, 4 runs: from 2.2 min (at most 128 atoms, 1 face) to 14 min (at most 128 atoms, 14 faces) on 16 vCPUs, summing to 26 min.", "r²SCAN relaxation in a fixed cell, 6 runs (cell with vacuum): from 75 s (72 atoms, 6 k-points, 8 steps) to 4.1 min (144 atoms, 6 k-points, 8 steps) on 16 vCPUs (AMD EPYC), summing to 16 min.", "r²SCAN single point, 10 runs: from 19 s (72 atoms, 18 k-points) to 3.7 min (216 atoms, 6 k-points, cell with vacuum) on 16 vCPUs, summing to 14 min.", "r²SCAN single point, 2 runs (36 atoms): 37 s (32 k-points) and 38 s (54 k-points) on 4 vCPUs.", "r²SCAN single point with band energies, 3 runs (cell with vacuum): from 2.4 min (108 atoms, 8 k-points, bands at 22 k-points) to 9.7 min (216 atoms, 6 k-points, bands at 11 k-points) on 16 vCPUs (AMD EPYC), summing to 18 min.", "r²SCAN single point with band energies, 2 runs (36 atoms, bands at 1 k-point): 22 s (12 k-points) and 25 s (18 k-points) on 4 vCPUs (AMD EPYC).", "HSE06 single point with band energies (36 atoms, 12 k-points, bands at 3 k-points): 68 s on 16 vCPUs (Intel Xeon Platinum 8488C).", "HSE06 single point, 3 runs (cell with vacuum): from 42 min (72 atoms, 6 k-points) to 3.6 h (144 atoms, 2 k-points) on 32 vCPUs (AMD EPYC), summing to 5.1 h.", "Together these used 183 vCPU-hours.", "These runs were for 3 cuts of its faces together."]}}